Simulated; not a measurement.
{"molecule": "GaCl3(CO)", "what": "The cross section and rate for the ionisation of carbonyltrichlorogallium by electrons, with its polarisability, in the gas", "formula": "CCl3GaO", "ligands": {"CO": "carbonyl"}, "about": "Each species is calculated as one molecule in vacuum, in its lowest form found. Molecules are chosen to fill series, and some have never been made.", "series": ["The ions of MCl3(CO), in the gas", "The ions of Ga(CO)X3, in the gas", "The ions of GaCl3L (L neutral), in the gas"], "method": {"structure": "The lowest form found of the neutral, a singlet, from starts that the learned potential OrbMol-v2 proposed. It was relaxed in ωB97X-D3(BJ), in PySCF.", "cross_section": "The binary-encounter-Bethe (BEB) model of Kim and Rudd (Phys. Rev. A 50, 3954), a formula with no fitted constant, on the binding and kinetic energies of Hartree–Fock orbitals from PySCF 2.15.1. Those are in def2-TZVP. The level with the largest share (95%) of the orbital that ωB97X-D3(BJ)'s ion lacks is moved to ωB97M-V's vertical ionisation energy, as is any that lies above that, and the others keep Hartree–Fock's energies, which are often too deep. The rates depend strongly on those levels, so they're rougher than the peak. It's the total over all the ions that a collision gives, but leaves out excitation followed by autoionisation. Orbitals of like energies are listed together. Atoms beyond Ne have that basis uncontracted, and SBKJC core potentials, after Huo and Kim (Chem. Phys. Lett. 319, 576). Ionisation from those cores is left out.", "on_G₀W₀'s_levels": "The same sum, on ωB97X-D3(BJ)'s orbitals in that basis, with their binding energies from PySCF's G₀W₀ (density-fitted, by analytic continuation), and with no level moved. Each estimates a band of the photoelectron spectrum, without spin–orbit coupling, though beyond about 20 eV a real band often breaks up into satellites. Levels that DFT puts deeper than 40 eV only keep DFT's energies, and are marked so. A level's make-up is Löwdin's, in the free atoms' orbitals.", "dipole_and_polarisability": "ωB97M-V without its VV10 term, in PySCF, with all electrons in x2c-TZVPPall and diffuse functions. The polarisability is the electronic part alone, from the dipole in small static fields."}, "checks_against_measurements": ["On 13 measured peak cross sections of main-group molecules (etchants, CO2 and halides of Si, Ga, Ge and Sn), BEB on Hartree–Fock's levels is off by a mean of 1.54 Å² (20.6%), and it misses the limits that were set beforehand (20% in values, 50% in their differences, and 85% of those with the right sign). Its mean signed error is -9.8%, and its largest is 3.71 Å². Its differences between related molecules are 38% off, and 10 of the 11 that are clearly not zero have the right sign. On those 13, BEB on G₀W₀'s levels is off by 22.7%, and misses the limits too. On 7 more (alcohols, oxides of nitrogen and C2H2), which are too few to judge, the two are off by 12.5% and 20.6%, or 16.1% and 19.5% with a rough value for SiMe4.", "The rates, and the cross sections away from the peak, aren't checked.", "On 240 measured photoelectron bands up to 20 eV, of 50 small closed-shell molecules with no metal (matched in order), G₀W₀ is off by a mean of 0.24 eV (1.6%) and at most 1.0 eV, which passes the limit of 3% that was set beforehand. On 58 measured first bands of closed shells, many with heavy atoms, G₀W₀ is off by a mean of 0.15 eV (1.3%) and at most 0.5 eV, which passes the limit of 3% that was set beforehand. Radicals' aren't checked.", "On 16 measured polarisabilities (of hydrides, halides, three metallocenes and OsO4), ωB97M-V is off by a mean of 0.31 Å³ (3.6%), which passes the limit of 6% that was set beforehand, as do its trends. It had no case like this one, so this counts as unchecked."], "vertical_ionisation_energy_eV": {"ωB97M-V": 11.58, "PBE0-D3(BJ)": 11.05, "r²SCAN-D4": 10.75, "B2GP-PLYP-D3(BJ)": 11.36, "CCSD(T)": 11.64}, "Hartree–Fock_orbitals_[binding_eV,kinetic_eV,electrons]": [[12.5, 24.1, 2, "moved to the ionisation energy"], [12.8, 26.2, 8], [13.1, 25.5, 2], [14.4, 24.3, 4], [16.2, 29.4, 2], [19.3, 36.8, 2], [19.3, 54.2, 4], [23.7, 71.8, 2], [29.2, 29.5, 4], [29.9, 23.6, 2], [34.4, 343.7, 10], [43.4, 79.2, 2], [125.5, 166.7, 6], [181.4, 88.5, 2], [311.3, 436.2, 2], [564.3, 794.4, 2]], "BEB_cross_section_Å²": {"12 eV": 0.0442, "15 eV": 1.3, "20 eV": 4.39, "30 eV": 8.86, "50 eV": 12.7, "70 eV": 13.7, "100 eV": 13.5, "200 eV": 10.9, "500 eV": 6.61, "1000 eV": 4.09}, "its_peak": {"eV": 78, "Å²": 13.7}, "BEB_rate_coefficient_for_Maxwellian_electrons_m³_per_s": {"kT = 2 eV": {"value": 1.7e-16, "with_the_methods'_highest_and_lowest_ionisation_energies": [1.6e-16, 2e-16]}, "kT = 3 eV": {"value": 1.8e-15, "with_the_methods'_highest_and_lowest_ionisation_energies": [1.8e-15, 2.1e-15]}, "kT = 5 eV": {"value": 1.5e-14, "with_the_methods'_highest_and_lowest_ionisation_energies": [1.5e-14, 1.6e-14]}, "kT = 10 eV": {"value": 8.7e-14, "with_the_methods'_highest_and_lowest_ionisation_energies": [8.6e-14, 9e-14]}}, "on_G₀W₀'s_levels": {"G₀W₀_levels_[binding_eV,kinetic_eV,electrons,make-up]": [[11.7, 24.3, 2, "100% Cl 3p"], [12.1, 27.7, 8, "99% Cl 3p"], [12.3, 27.1, 2, "86% Cl 3p"], [13.5, 25.2, 4, "85% Cl 3p"], [15.1, 33.8, 2, "49% Cl 3p"], [17.6, 35.7, 2, "20% C 2p"], [18.6, 55.8, 4, "69% O 2p, 27% C 2p"], [21.3, 72.0, 2, "57% O 2p, 21% O 2s"], [24.7, 79.5, 4, "71% Cl 3s"], [25.5, 79.4, 2, "67% Cl 3s"], [28.0, 353.3, 4, "100% Ga 3d"], [28.1, 286.7, 6, "83% Ga 3d"], [37.7, 80.5, 2, "57% O 2s"], [107.2, 165.5, 6, "100% Ga 3p", "DFT's"], [158.0, 87.8, 2, "99% Ga 3s", "DFT's"], [284.8, 435.3, 2, "99% C 1s", "DFT's"], [527.7, 793.7, 2, "100% O 1s", "DFT's"]], "BEB_cross_section_Å²": {"12 eV": 0.0295, "15 eV": 1.88, "20 eV": 5.32, "30 eV": 10.2, "50 eV": 14.1, "70 eV": 15.0, "100 eV": 14.7, "200 eV": 11.9, "500 eV": 7.27, "1000 eV": 4.51}, "its_peak": {"eV": 76, "Å²": 15.1}, "BEB_rate_coefficient_for_Maxwellian_electrons_m³_per_s": {"kT = 2 eV": 2.3e-16, "kT = 3 eV": 2.4e-15, "kT = 5 eV": 1.8e-14, "kT = 10 eV": 1e-13}, "agreement": "Its first level, at 11.74 eV, is 1% above ωB97M-V's vertical ionisation energy without its spin–orbit shift. Its peak is 10% above that on Hartree–Fock's levels, and its rate at kT = 3 eV is 31% above theirs."}, "in_ωB97M-V": {"dipole_moment_D": 2.76, "mean_polarisability_Å³": 12.2}, "atoms_in_ωB97X-D3(BJ)_Å": "Ga 0.000 0.000 0.000; Cl 1.204 -1.285 -1.197; Cl 0.344 2.100 -0.087; Cl -0.964 -0.808 1.718; C -1.876 -0.018 -1.391; O -2.774 -0.025 -2.055", "run_times": ["ωB97X-D3(BJ) relaxations of a neutral species, with its vibrations, and its single points in four functionals and with spin–orbit coupling, and its ions at that structure, its Hartree–Fock orbitals and its dipole in small fields, in PySCF (6 atoms): 680 s on 8 vCPUs (AMD EPYC).", "ωB97X-D3(BJ) single points of a neutral and its cation, with the neutral's Hartree–Fock orbitals and G0W0 levels, in PySCF (6 atoms): 124 s on 4 vCPUs (AMD EPYC)."]}